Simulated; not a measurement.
{"formula": "Mn3Co", "space_group": "I4/mmm", "property": "Bader charges", "method": {"name": "r²SCAN, with Bader's analysis of the density", "program": "our DFT code", "known_error": "In our tests on over 100 crystals, our DFT code's and VASP's mean charges of an element differed by 0.01 e in the median, and by about 0.3 e at most, in perchlorates, where our DFT code's match a calculation with all the electrons."}, "notes": ["Sites are numbered by element in the order of the structure's list, and are given only where an element's atoms differ by 0.05 e or more.", "A Bader charge is not an oxidation state: in a salt it's usually smaller, and in an alloy it also counts how the atoms share the space.", "Our own script averages the atoms' charges, and gives any maximum of the density on a bond between two like atoms of a non-metal or metalloid to those atoms.", "Electrons between the atoms, as in an electride, count as an atom's unless the density has a maximum there.", "The remaining notes are on the crystal's structure and ground state.", "r²SCAN puts the magnetic metals Cr, Fe and Co too low in energy beside many of their compounds, so one that has been made can seem unstable, most of all where that element is among its competing phases.", "r²SCAN can give a metal moments that are too large, or that the real one lacks, and can choose the wrong order.", "r²SCAN's large moments on Mn made several metals' volumes over 5% too large in our tests."], "caution": "The crystal's structure or ground state is in some doubt; see the notes after the results.", "structure": {"cell": {"a": 4.038, "c": 12.724}, "sites": [["Mn", "4c", 0, 0.5, 0], ["Mn", "4d", 0, 0.5, 0.25], ["Mn", "4e", 0, 0, 0.1302], ["Co", "4e", 0, 0, 0.3769]], "relaxed_in": "r²SCAN", "starting_structure": "a calculated one from the Alexandria database"}, "values": {"mean_charges_e": {"Mn": 0.19, "Co": -0.56}, "charges_of_unlike_sites_e": {"Mn1": 0.26, "Mn2": 0.24, "Mn3": 0.06}, "mean_basin_volumes_Å3": {"Mn": 12.6, "Co": 14.0}}, "ground_state": {"method": "r²SCAN", "program": "our DFT code", "energy_above_hull_meV_per_atom": 71, "magnetic_order": "ferrimagnetic"}, "notes_on_the_results": {"notes": ["The remaining notes are on the crystal's structure and ground state.", "The crystal's relaxation moved far from the starting structure.", "Another structure of this formula, one from the Materials Project in space group Cmcm, lies 7 meV per atom below the crystal."]}, "run_times": {"this_property": ["Our DFT code, r²SCAN single point with Bader charges (8 atoms, 864 k-points, spin-polarised): 63 s on 4 vCPUs (AMD EPYC)."]}}